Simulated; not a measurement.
{"formula": "HfNi5", "space_group": "P6/mmm", "property": "relaxed structure and formation energy", "method": {"name": "r²SCAN", "program": "dft", "known_error": "On magnetic metals in our tests, it missed measured formation enthalpies by 0.08 eV per atom and volumes by 2% on average. Its competing phases and elements may have used any of our builds. Put on one zero, their energies agreed within 0.13 meV per atom in nine of ten, but about one magnetic run in fifty ended in another state."}, "notes": ["A learned potential took the relaxation's first steps, and DFT finished it. No distortion of lower symmetry was looked for, except any that an order of spins or orbitals brings, so the crystal may be unstable against one.", "The values with spin–orbit coupling rest on a further run, with no atom moved and the spins started along c. All the others leave it out.", "The hull is built from a list of measured and predicted phases of these elements, in the same method. Most of those were relaxed by a learned potential and then loosely by DFT, which in a few left the potential's cell as it was.", "In our tests the cohesive energies of 22 transition metals missed by 0.4 eV per atom on average, and a compound carries its elements' errors in proportion.", "The states at the Fermi level are averaged over about 0.1 eV.", "A label such as Ni1 counts that element's sites, in the structure's order.", "The formation energy is relative to hcp Hf and ferromagnetic fcc Ni."], "caution": "Some of these results are doubtful; see the notes after them.", "structure": {"cell": {"a": 4.68, "c": 3.907}, "sites": [["Hf", "1a", 0, 0, 0], ["Ni", "2c", "1/3", "2/3", 0], ["Ni", "3g", 0.5, 0, 0.5]], "relaxed_in": "r²SCAN", "before_relaxation": {"source": "a guess, made by putting other elements into a known structure and scaling its cell", "space_group": "P6/mmm", "cell": {"a": 4.759, "c": 3.85}, "sites": [["Hf", "1a", 0, 0, 0], ["Ni", "2c", "1/3", "2/3", 0], ["Ni", "3g", 0.5, 0, 0.5]]}}, "values": {"formation_energy_eV_per_atom": -0.266, "energy_above_hull_meV_per_atom": 68, "cohesive_energy_eV_per_atom": 5.2, "band_gap_eV": 0.0, "states_at_fermi_level_per_eV_per_atom": 0.78, "unenhanced_sommerfeld_coefficient_mJ_per_K2_per_mol_of_atoms": 1.85, "density_g_per_cm3": 10.57, "volume_Å3_per_atom": 12.35, "magnetic_order": "ferromagnetic", "kind_of_order_is_decided_in_this_method": true, "net_moment_μB_per_formula_unit": 1.58, "formation_energy_with_spin_orbit_eV_per_atom": -0.266, "band_gap_with_spin_orbit_eV": 0.0, "states_at_fermi_level_with_spin_orbit_per_eV_per_atom": 0.8, "dimensions_of_bonding": 3, "is_polar": false, "nearest_neighbours_Å": {"Ni–Ni": 2.34, "Hf–Ni": 2.7}, "neighbours": {"Hf": "18 Ni (6 at 2.70 and 12 at 3.05 Å)", "Ni1": "9 Ni (6 at 2.38 and 3 at 2.70 Å) and 3 Hf at 2.70 Å", "Ni2": "8 Ni (4 at 2.34 and 4 at 2.38 Å) and 4 Hf at 3.05 Å [icosahedron]"}, "shortest_distances_of_other_pairs_Å": {"Hf–Hf": 3.91}, "lowest_mixture_of_other_formulas": [{"formula": "HfNi3", "space_group": "P6_3/mmc", "share_of_atoms": 0.667, "formation_energy_eV_per_atom": -0.501}, {"formula": "Ni", "share_of_atoms": 0.333}], "energy_above_that_mixture_meV_per_atom": 68}, "notes_on_the_results": {"notes": ["Another structure of this formula, one from the Materials Project in space group F-43m, lies 49 meV per atom below the crystal. That structure has a formation energy of −0.315 eV per atom and 12.1 Å³ per atom, and is listed with 6 atoms in its primitive cell. On its own mesh of k-points, that structure's gap is zero in r²SCAN. The Materials Project or the COD lists a sample in that space group.", "DFT often gives a metal weak moments that the real one lacks, so this one's may not be real."]}, "run_times": {"relaxation_and_ground_state": ["The learned potential PET-OMat, first guess at the structure, which DFT may not use (6 atoms): 9 s on 4 vCPUs (AMD EPYC).", "r²SCAN single point, 11 runs: from 10 s (6 atoms, 576 k-points, light settings) to 2.6 min (12 atoms, 288 k-points, spin-polarised, light settings) on 4 vCPUs (Intel Xeon), summing to 5.9 min.", "r²SCAN single point (12 atoms, 702 k-points, spin-polarised): 33 s on 16 vCPUs (AMD EPYC).", "r²SCAN relaxation (6 atoms, 640 k-points, spin-polarised, 5 steps): 28 s on 4 vCPUs (Intel Xeon).", "r²SCAN relaxation (12 atoms, 252 k-points, spin-polarised, 5 steps): 49 s on 16 vCPUs (Intel Xeon).", "r²SCAN single point, 3 runs (12 atoms, spin-polarised, light settings): from 80 s (320 k-points) to 4.5 min (288 k-points) on 4 vCPUs (Intel Xeon), summing to 7.6 min.", "r²SCAN single point (12 atoms, 320 k-points, spin-polarised, light settings): 15 s on 16 vCPUs (AMD EPYC).", "r²SCAN single point with band energies (6 atoms, 1,404 k-points, bands at 234 k-points, spin-polarised): 7 s on 16 vCPUs (AMD EPYC).", "r²SCAN single point with density of states (6 atoms, 288 k-points, 2,304-point k-mesh for the density of states, spin-polarised): 24 s on 4 vCPUs (Intel Xeon).", "r²SCAN+SOC single point with density of states (6 atoms, 288 k-points, 2,304-point k-mesh for the density of states): 24 s on 16 vCPUs (Intel Xeon).", "Together these used 92 vCPU-minutes."]}}